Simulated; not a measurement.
{"formula": "Bi3TiNbO9", "space_group": "I4mm", "property": "relaxed structure and formation energy", "method": {"name": "r²SCAN", "program": "dft", "known_error": "On oxides and halides in our tests, it missed measured formation enthalpies by 0.07 eV per atom and volumes by 1% on average. Its competing phases and elements may have used any of our builds. Put on one zero, their energies agreed within 0.13 meV per atom in nine of ten, but about one magnetic run in fifty ended in another state."}, "notes": ["A learned potential took the relaxation's first steps, and DFT finished it. No distortion of lower symmetry was looked for, except any that an order of spins or orbitals brings, so the crystal may be unstable against one.", "The values with spin–orbit coupling rest on a further run, with no atom moved. All the others leave it out. In our tests on four compounds of Pb, formation energies lay 0.12 eV per atom below measured enthalpies on average without the coupling, and 0.03 below with it.", "The hull is built from a list of measured and predicted phases of these elements, in the same method. Most of those were relaxed by a learned potential and then loosely by DFT, which in a few left the potential's cell as it was.", "In our tests the cohesive energies of 22 transition metals missed by 0.4 eV per atom on average, and a compound carries its elements' errors in proportion.", "Without spin–orbit coupling, which lowers free atoms of Tl, Pb, Bi and Po, the cohesive energy is too high.", "A label such as Bi1 counts that element's sites, in the structure's order.", "The relaxed crystal is itself among the listed phases, one from the Materials Project.", "With spin–orbit coupling a gap in r²SCAN is usually too narrow, so it needn't be nearer the real one than the gap without."], "caution": "Some of these results are doubtful; see the notes after them.", "structure": {"cell": {"a": 3.836, "c": 24.955}, "sites": [["Bi", "2a", 0, 0, 0], ["Bi", "2a", 0, 0, 0.1874], ["Bi", "2a", 0, 0, 0.3995], ["Ti", "2a", 0, 0, 0.6097], ["Nb", "2a", 0, 0, 0.7863], ["O", "2a", 0, 0, 0.5388], ["O", "2a", 0, 0, 0.6994], ["O", "2a", 0, 0, 0.862], ["O", "4b", 0, 0.5, 0.1251], ["O", "4b", 0, 0.5, 0.2762], ["O", "4b", 0, 0.5, 0.4501]], "relaxed_in": "r²SCAN", "before_relaxation": {"source": "a calculated one from the Materials Project", "space_group": "I4mm", "cell": {"a": 3.866, "c": 25.319}, "sites": [["Bi", "2a", 0, 0, 0], ["Bi", "2a", 0, 0, 0.1863], ["Bi", "2a", 0, 0, 0.4003], ["Ti", "2a", 0, 0, 0.609], ["Nb", "2a", 0, 0, 0.7886], ["O", "2a", 0, 0, 0.5385], ["O", "2a", 0, 0, 0.6997], ["O", "2a", 0, 0, 0.8644], ["O", "4b", 0, 0.5, 0.1241], ["O", "4b", 0, 0.5, 0.2786], ["O", "4b", 0, 0.5, 0.4507]]}}, "values": {"formation_energy_eV_per_atom": -2.129, "energy_above_hull_meV_per_atom": 56, "cohesive_energy_eV_per_atom": 5.24, "band_gap_eV": 2.14, "gap_is_direct": false, "least_direct_gap_eV": 2.74, "density_g_per_cm3": 8.24, "volume_Å3_per_atom": 13.12, "magnetic_order": "none", "formation_energy_with_spin_orbit_eV_per_atom": -2.024, "band_gap_with_spin_orbit_eV": 1.95, "least_direct_gap_with_spin_orbit_eV": 2.57, "dimensions_of_bonding": 3, "is_polar": true, "nearest_neighbours_Å": {"Ti–O": 1.77, "Nb–O": 1.89, "Bi–O": 2.29}, "neighbours": {"Bi1 and Bi3": "8 O (4 at 2.29 to 2.30 and 4 at 2.87 to 2.88 Å) [more O from 3.44 Å]", "Bi2": "12 O (4 at 2.47, 4 at 2.73 and 4 at 2.93 Å)", "Ti": "6 O (1 at 1.77, 4 at 1.96 and 1 at 2.24 Å) [TiO₆ octahedron, uneven bonds, angles 79 to 101°]", "Nb": "6 O (1 at 1.89, 4 at 1.93 and 1 at 2.17 Å) [NbO₆ octahedron, uneven bonds, angles 82 to 98°]", "O1": "1 Ti at 1.77 Å and 4 Bi at 2.88 Å", "O2": "1 Nb at 2.17 Å, 1 Ti at 2.24 Å (Nb–O–Ti 180°) and 4 Bi at 2.73 Å", "O3": "1 Nb at 1.89 Å and 4 Bi at 2.87 Å", "O4": "2 Ti at 1.96 Å (157° apart) and 2 Bi at 2.47 Å", "O5": "2 Nb at 1.93 Å (165° apart) and 2 Bi at 2.93 Å", "O6": "4 Bi (2 at 2.29 and 2 at 2.30 Å)"}, "shortest_distances_of_other_pairs_Å": {"Bi–Ti": 3.33, "Bi–Nb": 3.67, "Bi–Bi": 3.69, "Ti–Ti": 3.84, "Nb–Nb": 3.84}, "lowest_mixture_of_other_formulas": [{"formula": "Bi7Ti4NbO21", "space_group": "C2", "share_of_atoms": 0.589, "formation_energy_eV_per_atom": -2.245, "structure_is_from": "the Materials Project"}, {"formula": "Bi4Nb2O11", "space_group": "P-1", "share_of_atoms": 0.304, "formation_energy_eV_per_atom": -2.01, "structure_is_by_analogy": true}, {"formula": "BiNbO4", "space_group": "Pnna", "share_of_atoms": 0.107, "formation_energy_eV_per_atom": -2.304, "structure_is_from": "the Materials Project"}], "energy_above_that_mixture_meV_per_atom": 51}, "measured": ["Measured on Bi3TiNbO9 (Cmc21): band gap 3.1 eV (undoped).", "Measured on Bi3TiNbO9 (Cmc21): band gap 3.1 eV."], "notes_on_the_results": {"notes": ["Through its 8 O, Bi1 shares faces with 4 Bi, edges with 4 Bi, and corners with 4 Bi and 4 Ti. Through its 12 O, Bi2 shares faces with 4 Bi, 4 Ti and 4 Nb, and corners with 4 Bi. Through its 8 O, Bi3 shares faces with 4 Bi, edges with 4 Bi, and corners with 4 Bi and 4 Nb. Through its 6 O, Ti shares faces with 4 Bi, and corners with 4 Bi, 4 Ti (Ti–O–Ti 157°) and 1 Nb. Through its 6 O, Nb shares faces with 4 Bi, and corners with 4 Bi, 1 Ti and 4 Nb (Nb–O–Nb 165°).", "The strongest bonds, judged by their lengths, form layers, but the longer bonds between those add up to enough for the network to count as three-dimensional. They wouldn't if all were about 0.1 Å longer, so calling it three-dimensional says little about how firmly the layers hold.", "The formation energy is relative to rhombohedral Bi, ω-Ti (lower in r²SCAN than its usual form), bcc Nb and O₂ molecules.", "The crystal lies 56 meV per atom above another structure of this formula, one from the Materials Project in space group P2_1. That structure has a formation energy of −2.185 eV per atom and 13.3 Å³ per atom, and is listed with 28 atoms in its primitive cell. On its own mesh of k-points, that structure's gap is 3.0 eV in r²SCAN.", "No moments survive from a start with parallel spins.", "The band gap is indirect, from the zone-boundary point k = (0.5, 0, 0.5) to the zone-boundary point k = (0, 0, 1). The least direct gap lies at the zone-boundary point k = (0, 0, 1). Here k is in the reciprocal axes of the conventional cell.", "Without spin–orbit coupling, a wide gap in r²SCAN of an oxide of Bi is typically within about 10% of the measured edge of absorption."]}, "run_times": {"relaxation_and_ground_state": ["The learned potential PET-MAD, first guess at the structure, which DFT may not use (14 atoms): 25 s on 4 vCPUs (AMD EPYC).", "r²SCAN single point, 2 runs (14 atoms, 49 k-points): 7 s and 12 s (spin-polarised) on 4 vCPUs (AMD EPYC).", "r²SCAN relaxation (14 atoms, 49 k-points, 10 steps): 24 s on 4 vCPUs (AMD EPYC).", "r²SCAN relaxation (14 atoms, 200 k-points, 2 steps): 8 s on 16 vCPUs (AMD EPYC).", "r²SCAN single point with band energies, 2 runs (14 atoms, 49 k-points): 8 s (bands at 18 k-points) and 15 s (bands at 48 k-points) on 4 vCPUs (AMD EPYC).", "r²SCAN+SOC single point with band energies, 2 runs (14 atoms, 49 k-points): 12 s (bands at 8 k-points) and 21 s (with a search for the band edges over many further k-points) on 16 vCPUs (AMD EPYC).", "Together these used 17 vCPU-minutes."]}}